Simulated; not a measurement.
{"material": "amorphous Ti₆₁Ta₃₉ oxide", "family": "optical oxide films and glasses", "design": {"base": "Ta", "second": "Ti", "second_percent": 61, "third": null, "third_percent": 0, "fourth": null, "fourth_percent": 0}, "nominal_atomic_percent": {"O": 68.7, "Ta": 12.21, "Ti": 19.09}, "method": "One cell of this glass, which learned potentials quenched from the melt and DFT then relaxed. One cell's values scatter about the glass's. Springs kept the hot anions from pairing. So fast a quench leaves more disorder than a real glass has, and the composition may really crystallise or unmix. VASP then calculated the cells in r²SCAN+rVV10 at one k-point, without spin. A cell counts as relaxed if no force is over 0.15 eV/Å. A learned potential proposes how the ions follow a strain or a field, and directions in which it slides are pinned. That can leave one cell's modulus a fifth too high. The moduli are Voigt's averages, an upper bound. Neighbours are counted within 1.32 times the cation's usual distance to its three nearest anions, and their means are over the cations. The mean bond length averages each kind of bond's median. The formation energy is from the elements' crystals and molecules, whose runs had their own cutoff and k-meshes, with no correction. The electrons' responses are plain r²SCAN's. The spectrum is of independent electrons on a finer mesh, with the empty bands raised by HSE06's shift. Tauc's line is fitted where α is 30,000 to 200,000 per cm, and no gap is given where it ends well below the cells' lowest transitions. The index is at 633 nm, from ε∞ in a finite field, with that spectrum's dispersion.", "check_against_measurements": {"summary": "Against measurements on dense films and bulk glasses of oxides and oxynitrides, this method's mean error, and its root-mean-square error in a change, were: density 1% low and 5% (45 cases); Young's modulus 18% low and 21% (29 cases); index 1% high and 3% (34 cases); dielectric constant κ 3% low and 37% (76 cases); Tauc gap 13% low and 23% (31 cases, and 1 with no value). Over amorphous materials of all sorts, they were 1% high and 2% for 50 bond lengths, and 1% high and 13% for 53 coordination numbers. No formation energy or thermal conductivity was compared.", "properties": {"density": {"bar": "met", "least_change_taken_as_resolved": "12%"}, "Young's modulus": {"bar": "missed, with an error in a change of 21% (23% among films), against a bar of 11% and 64% for predicting no change", "least_change_taken_as_resolved": "26%"}, "refractive index": {"bar": "missed, with an error in a change of 4.1% among films, against a bar of 3.5% and 19% for predicting no change", "least_change_taken_as_resolved": "7%"}, "dielectric constant κ": {"bar": "missed, with an error in a change of 37% (45% among films), against a bar of 15% and 90% for predicting no change", "least_change_taken_as_resolved": "57%"}, "Tauc gap": {"bar": "missed, with an error in a change of 23%, against a bar of 9% and 39% for predicting no change", "least_change_taken_as_resolved": "26%"}, "mean bond length": {"bar": "missed, with an error in a change of 2.7% among films, against a bar of 2% and 22% for predicting no change", "least_change_taken_as_resolved": "4%"}, "mean coordination number": {"bar": "missed, with an error in a change of 13% (15% among films), against a bar of 10% and 69% for predicting no change", "least_change_taken_as_resolved": "17%"}}}, "atoms_in_the_cell": {"O": 68, "Ta": 12, "Ti": 19}, "density_g_per_cm3": 5.688, "youngs_modulus_gpa": 98.629, "mean_coordination": 5.613, "mean_bond_length_angstrom": 1.948, "formation_energy_ev_per_atom": -3.176, "static_dielectric_constant": 25.784, "refractive_index": 2.294, "tauc_gap_ev": 4.132, "bulk_modulus_gpa": 69.905, "shear_modulus_gpa": 38.988, "electronic_dielectric_constant": 4.986, "hse06_gap_between_levels_at_gamma_ev": 4.076, "failures": [], "structure_from_the_learned_potential": {"cubic_cell_side_angstrom": 10.738, "positions_angstrom": {"O": [[7.349, 1.393, 3.157], [1.536, 3.643, 8.068], [9.58, 7.041, 1.854], [5.329, 3.321, 4.79], [3.045, 7.666, 10.348], [2.755, 3.945, 4.222], [6.695, 4.03, 6.905], [0.028, 3.852, 0.673], [7.922, 9.996, 2.423], [4.219, 7.136, 1.522], [3.67, 1.605, 5.683], [0.917, 2.326, 5.63], [10.158, 0.388, 7.426], [4.317, 1.268, 8.118], [3.527, 2.239, 2.7], [1.875, 6.154, 2.47], [7.985, 2.775, 0.612], [4.011, 3.784, 7.597], [4.888, 9.609, 7.507], [0.35, 6.899, 4.747], [7.809, 10.341, 8.433], [6.592, 1.312, 6.682], [5.055, 10.597, 3.926], [2.231, 9.502, 8.895], [6.914, 6.484, 1.456], [6.609, 7.732, 3.787], [3.999, 6.627, 7.59], [8.09, 8.556, 0.234], [1.215, 6.78, 8.206], [1.82, 5.542, 6.142], [0.799, 6.438, 0.052], [5.509, 1.263, 1.24], [9.891, 5.014, 6.978], [5.385, 10.111, 10.035], [10.678, 10.012, 2.907], [2.516, 9.7, 6.16], [8.265, 3.38, 4.46], [9.251, 0.622, 4.921], [7.596, 9.678, 5.858], [1.363, 1.038, 1.56], [5.696, 7.531, 9.876], [8.95, 8.047, 3.831], [6.178, 3.657, 2.198], [9.471, 7.738, 6.635], [4.188, 2.547, 10.383], [9.693, 0.339, 0.11], [8.68, 5.769, 10.048], [4.574, 5.84, 3.725], [3.381, 10.368, 1.028], [5.775, 8.968, 1.797], [6.598, 7.162, 6.64], [1.878, 1.218, 7.949], [2.15, 0.342, 3.872], [1.061, 9.004, 0.733], [10.262, 8.714, 9.247], [1.905, 2.085, 10.367], [9.05, 2.518, 6.846], [2.841, 5.108, 9.804], [3.714, 4.609, 1.461], [2.981, 8.8, 3.161], [4.382, 8.168, 5.103], [6.079, 4.626, 10.208], [10.325, 2.341, 9.279], [8.935, 4.81, 2.269], [9.758, 1.977, 2.284], [8.395, 5.861, 4.959], [0.1, 4.656, 3.835], [6.563, 1.85, 9.284]], "Ta": [[4.456, 4.022, 3.068], [8.454, 0.526, 6.614], [8.34, 4.202, 6.106], [0.036, 1.949, 0.357], [6.143, 2.809, 0.041], [9.977, 5.56, 0.601], [7.802, 8.084, 2.144], [5.21, 2.66, 6.496], [0.25, 2.199, 7.471], [7.978, 7.895, 5.522], [2.649, 5.376, 7.976], [8.071, 3.086, 2.538]], "Ti": [[2.368, 2.071, 4.544], [3.431, 9.915, 4.539], [6.119, 0.107, 2.514], [1.644, 9.948, 2.134], [2.759, 6.088, 0.82], [1.629, 5.474, 4.165], [1.235, 8.238, 9.825], [4.797, 7.584, 3.26], [5.948, 0.174, 8.619], [3.035, 10.451, 7.657], [4.966, 7.9, 6.796], [4.593, 8.57, 0.197], [0.168, 6.506, 6.667], [6.85, 6.248, 10.434], [9.305, 0.347, 3.139], [2.989, 2.548, 8.874], [9.716, 6.16, 3.635], [8.968, 9.723, 9.874], [3.269, 1.43, 1.01]]}}, "structure_relaxed_by_dft": {"cubic_cell_side_angstrom": 10.677, "positions_angstrom": {"O": [[7.322, 1.351, 3.105], [1.349, 3.753, 7.991], [9.512, 7.014, 1.77], [5.246, 3.255, 4.749], [3.032, 7.39, 10.094], [2.734, 3.89, 4.177], [6.617, 4.036, 6.904], [0.046, 3.782, 0.652], [7.871, 9.904, 2.319], [3.978, 7.175, 1.503], [3.681, 1.416, 5.66], [0.959, 2.241, 5.59], [10.141, 0.378, 7.314], [4.374, 1.395, 8.1], [3.502, 2.215, 2.651], [1.627, 5.894, 2.325], [8.009, 2.82, 0.637], [3.862, 3.801, 7.417], [4.889, 9.657, 7.46], [0.388, 6.913, 4.621], [7.795, 10.28, 8.356], [6.591, 1.348, 6.681], [5.05, 10.468, 3.891], [2.403, 9.574, 9.051], [6.809, 6.396, 1.408], [6.541, 7.713, 3.758], [4.011, 6.589, 7.556], [7.988, 8.428, 0.14], [1.22, 6.886, 8.067], [1.813, 5.532, 6.074], [0.792, 6.341, 10.566], [5.49, 1.248, 1.232], [9.762, 5.184, 6.966], [5.351, 10.073, 9.988], [10.638, 9.849, 2.915], [2.486, 9.647, 6.262], [8.106, 3.397, 4.481], [9.198, 0.615, 4.839], [7.486, 9.676, 5.765], [1.373, 0.897, 1.527], [5.618, 7.515, 9.781], [8.886, 7.993, 3.75], [6.173, 3.644, 2.19], [9.429, 7.856, 6.491], [4.204, 2.54, 10.375], [9.585, 0.25, 0.245], [8.635, 5.72, 9.955], [4.503, 5.846, 3.662], [3.417, 10.207, 1.096], [5.708, 8.842, 1.75], [6.61, 7.145, 6.687], [1.951, 1.35, 7.967], [2.169, 0.286, 3.859], [1.172, 8.777, 0.79], [10.264, 8.725, 9.19], [1.908, 2.109, 10.375], [9.043, 2.564, 6.796], [2.836, 4.761, 9.659], [3.732, 4.586, 1.416], [2.956, 8.698, 3.297], [4.417, 8.147, 5.154], [6.047, 4.625, 10.082], [10.26, 2.167, 9.257], [8.982, 4.776, 2.286], [9.752, 1.958, 2.333], [8.319, 5.872, 4.905], [10.668, 4.56, 4.078], [6.624, 1.855, 9.314]], "Ta": [[4.443, 4.024, 3.072], [8.429, 0.54, 6.557], [8.28, 4.244, 6.119], [0.032, 1.885, 0.393], [6.154, 2.855, 0.102], [9.939, 5.502, 0.558], [7.721, 7.994, 2.075], [5.16, 2.656, 6.502], [0.288, 2.211, 7.442], [7.856, 7.897, 5.429], [2.567, 5.451, 7.878], [8.064, 3.05, 2.588]], "Ti": [[2.391, 2.006, 4.524], [3.453, 9.89, 4.675], [6.082, 0.061, 2.463], [1.672, 9.782, 2.197], [2.678, 5.937, 0.746], [1.54, 5.358, 4.13], [1.288, 8.214, 9.751], [4.691, 7.625, 3.214], [5.959, 0.242, 8.605], [3.07, 10.512, 7.692], [4.986, 7.906, 6.843], [4.449, 8.529, 0.13], [0.122, 6.626, 6.547], [6.809, 6.253, 10.309], [9.277, 0.282, 3.079], [2.977, 2.765, 8.961], [9.646, 6.154, 3.581], [8.907, 9.653, 9.815], [3.278, 1.365, 1.016]]}}, "run_times": ["melt and quench on the learned potential PET-MAD-S 1.6 (99 atoms): 8,583 s on 4 vCPUs (AMD EPYC).", "r²SCAN+rVV10 relaxation in VASP, 6 runs (99 atoms): 560 to 6,851 s each on 16 vCPUs (AMD EPYC, Intel Xeon).", "r²SCAN response to a field in VASP, 4 runs (99 atoms): 986 to 2,156 s each on 16 vCPUs (AMD EPYC, Intel Xeon).", "r²SCAN+rVV10 force constants in VASP, 4 runs (99 atoms): 623 to 2,097 s each on 16 vCPUs (AMD EPYC, Intel Xeon).", "r²SCAN+rVV10 elastic constants in VASP, 6 runs (99 atoms): 1,019 to 1,983 s each on 16 vCPUs (AMD EPYC, Intel Xeon).", "HSE06 levels in VASP, 4 runs (99 atoms): 167 to 314 s each on 16 vCPUs (AMD EPYC, Intel Xeon).", "r²SCAN optical spectrum in VASP, 4 runs (99 atoms): 565 to 1,116 s each on 16 vCPUs (AMD EPYC, Intel Xeon).", "melt and quench on the learned potential PET-MAD-S 1.6 (with VASP's single points, to correct its pressure), 5 runs (99 atoms): 10,974 to 11,655 s each on 4 vCPUs (AMD EPYC)."]}